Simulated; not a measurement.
{"formula": "CdP4", "space_group": "P2_1/c", "property": "relaxed structure and ground state", "method": {"name": "vdW-DF-cx", "program": "VASP 6.6.1", "in_general": "The crystal is relaxed with density functional theory in VASP, a plane-wave PAW code, using vdW-DF-cx, a nonlocal van der Waals functional, with spin. DFT starts from a learned potential's guess (PET-MAD or PET-OMat) where that lies near the starting structure, and from the starting structure too where the guess goes far. A few collinear magnetic orders are tried wherever a moment survives, and the relaxation keeps the starting symmetry unless such an order lowers it. All this is at 0 K, for perfectly ordered crystals, without zero-point energy, spin–orbit coupling or a Hubbard U. VASP gives the energies, forces and stresses, and our own optimiser moves the atoms and the cell, with the stress corrected for the finite cutoff."}, "structure": {"cell": {"a": 5.24, "b": 5.135, "c": 7.624, "beta": 99.36}, "sites": [["Cd", "2a", 0, 0, 0], ["P", "4e", 0.2585, 0.2096, 0.7531], ["P", "4e", 0.3952, 0.6067, 0.0981]], "relaxed_in": "vdW-DF-cx", "starting_structure": "a measured one from the Crystallography Open Database", "before_relaxation": {"space_group": "P2_1/c", "cell": {"a": 5.27, "b": 5.19, "c": 7.66, "beta": 99.47}, "sites": [["Cd", "2a", 0, 0, 0], ["P", "4e", 0.259, 0.205, 0.75], ["P", "4e", 0.398, 0.603, 0.097]]}}, "values": {"volume_Å3_per_atom": 20.24, "density_g_per_cm3": 3.88, "formation_energy_eV_per_atom": -0.069, "band_gap_eV": 0.23, "least_direct_gap_eV": 0.39, "magnetic_order": "none"}, "measured": ["Measured at an unlisted temperature: a = 5.270 Å, b = 5.190 Å, c = 7.660 Å and β = 99.47° (Krebs et al., Zeitschrift für anorganische und allgemeine Chemie 285, 15, 1956; COD 1537549). The relaxed volume is 2.0% smaller. In the measured cell, the relaxed fractional coordinates put every atom within 0.04 Å of its measured place."], "notes_on_the_results": {"notes": ["Relaxed CdP₄: space group P2_1/c, 10 atoms in the primitive cell, 20.24 Å³ per atom, 3.88 g/cm³", "Neighbours: Cd has 6 P (2 at 2.63, 2 at 2.71 and 2 at 2.90 Å) [CdP₆ octahedron, uneven bonds, angles 87 to 93°]. P1 has 2 P at 2.19 and 2.20 Å (106° apart) and 2 Cd at 2.63 and 2.71 Å. P2 has 3 P (1 at 2.19, 1 at 2.20 and 1 at 2.28 Å) and 1 Cd at 2.90 Å.", "Formation energy: −0.069 eV per atom, from hcp Cd (space group P6_3/mmc) and black P (space group Cmce; measured enthalpies usually start from red P or else from white P, which lies higher).", "Magnetism: no moments survive from a start with parallel spins.", "Band gap (vdW-DF-cx): 0.23 eV, indirect, from Γ to a point near k = (0.12, 0, −0.21). At their nearest, the two edges' k-points lie 0.21 Å⁻¹ apart. The least direct gap is 0.39 eV, at a point near k = (0.04, 0, −0.01). Here k is in the reciprocal axes of the conventional cell."]}, "run_times": {"this_calculation": ["VASP, vdW-DF-cx single point, 3 runs (10 atoms): from 32 s (24 k-points, spin-polarised, light settings) to 72 s (128 k-points) on 16 vCPUs, summing to 2.3 min.", "The learned potential PET-OMat, finite-difference Hessian to precondition DFT's relaxation (10 atoms): 11 s on 4 vCPUs (AMD EPYC).", "VASP, vdW-DF-cx relaxation (10 atoms, 48 k-points, 5 steps): 1.8 min on 16 vCPUs (AMD EPYC).", "VASP, vdW-DF-cx single point with band energies (10 atoms, 96 k-points, bands at 234 k-points): 2.2 min on 16 vCPUs (Intel Xeon).", "Together these used 1.7 vCPU-hours."]}}